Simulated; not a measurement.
{"formula": "Sc12IrIn3", "space_group": "P4/mmm", "property": "magnetic ground state among collinear orders", "method": {"name": "r²SCAN", "program": "dft", "known_error": "On metals with no moment on V to Ni or in an f shell in our tests, it told rightly whether a magnet has a net moment or is an antiferromagnet in 4 of 7, gave moments to 7 of 18 that have no magnetic order, and made weak magnets' moments several times too large. Its competing phases and elements may have used any of our builds. Put on one zero, their energies agreed within 0.13 meV per atom in nine of ten, but about one magnetic run in fifty ended in another state."}, "notes": ["The moments are spins alone, and a site's is that within a sphere whose radius is about 0.4 of its atom's shortest bond.", "A label such as Sc1 counts that element's sites, in the structure's order.", "The values with spin–orbit coupling rest on a further run, with no atom moved and the spins started along c. All the others leave it out.", "The polarisation is averaged over about 0.1 eV.", "r²SCAN can give a metal moments that are too large, or that the real one lacks, and can choose the wrong order."], "caution": "Some of these results are doubtful; see the notes after them.", "structure": {"cell": {"a": 4.533, "c": 17.357}, "sites": [["Sc", "1a", 0, 0, 0], ["Sc", "1b", 0, 0, 0.5], ["Sc", "2g", 0, 0, 0.2401], ["Sc", "4i", 0, 0.5, 0.1056], ["Sc", "4i", 0, 0.5, 0.3695], ["Ir", "1c", 0.5, 0.5, 0], ["In", "1d", 0.5, 0.5, 0.5], ["In", "2h", 0.5, 0.5, 0.2409]], "relaxed_in": "r²SCAN", "starting_structure": "a calculated one from the Alexandria database"}, "values": {"magnetic_order": "ferrimagnetic", "kind_of_order_is_decided_in_this_method": false, "net_moment_μB_per_formula_unit": 3.68, "magnetisation_T": 0.12, "site_moments_μB": {"Sc1": -0.28, "Sc2": 0.47, "Sc3": 0.43, "Sc4": -0.03, "Sc5": 0.47, "Ir": 0.04, "In1": -0.07, "In2": -0.05}, "spin_polarisation_at_fermi_level_percent": 39, "with_spin_orbit": {"sizes_of_spin_moments_μB": {"Sc": {"from": 0.02, "to": 0.47}}, "net_spin_moment_μB_per_formula_unit": 3.81}, "without_it_on_the_same_k_points": {"sizes_of_spin_moments_μB": {"Sc": {"from": 0.02, "to": 0.47}}, "net_spin_moment_μB_per_formula_unit": 3.8}, "list_of_orders": [{"order": "the ground state's order (spins opposed in all of the Sc1–Sc3 pairs at 4.12 Å, none of the Sc2–Sc3 pairs at 4.50 Å and none of the Sc1–Sc1 pairs at 4.55 Å)", "energy_meV_per_magnetic_atom": -0.7}, {"order": "spins opposed in half of the Sc1–Sc3 pairs at 4.12 Å, none of the Sc2–Sc3 pairs at 4.50 Å and none of the Sc1–Sc1 pairs at 4.55 Å", "energy_meV_per_magnetic_atom": -0.2}, {"order": "parallel spins", "energy_meV_per_magnetic_atom": 0}]}, "ground_state": {"method": "r²SCAN", "program": "dft", "energy_above_hull_meV_per_atom": 77}, "notes_on_the_results": {"notes": ["By their coarse meshes of k-points, the list's energies can be several meV off.", "The magnetic order is undecided, since the lowest states are too close to rank with confidence. One of them has a net moment of 5.4 μB per formula unit, and the values are for another. Spins are parallel out to 3.21 Å, and opposed in all of the Sc1–Sc3 pairs at 4.17 Å and in none of the Sc2–Sc3 pairs at 4.51 Å.", "This is the lowest state found from 55 collinear starts. The list's distances and energies, per magnetic atom, are from rougher runs with fewer k-points, on the structure relaxed from parallel spins. With the two compared states relaxed and with the full k-points, this state lies 0.7 meV per magnetic atom below parallel spins. The list leaves out further states, from +0.3 up. The atoms that count as magnetic here are 2/3 of the Sc."]}}